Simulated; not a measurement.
{"formula": "La2Pd2O7", "space_group": "Fd-3m", "property": "Bader charges", "method": {"name": "r²SCAN, with Bader's analysis of the density", "program": "our DFT code", "known_error": "In our tests on over 100 crystals, our DFT code's and VASP's mean charges of an element differed by 0.01 e in the median, and by about 0.3 e at most, in perchlorates, where our DFT code's match a calculation with all the electrons."}, "notes": ["Sites are numbered by element in the order of the structure's list, and are given only where an element's atoms differ by 0.05 e or more.", "A Bader charge is not an oxidation state: in a salt it's usually smaller, and in an alloy it also counts how the atoms share the space.", "Our own script averages the atoms' charges, and gives any maximum of the density on a bond between two like atoms of a non-metal or metalloid to those atoms."], "caution": "The crystal's structure or ground state is in some doubt; see the notes after the results.", "structure": {"origin_choice": 2, "cell": {"a": 10.509}, "sites": [["La", "16c", 0, 0, 0], ["Pd", "16d", 0.5, 0.5, 0.5], ["O", "8a", 0.125, 0.125, 0.125], ["O", "48f", 0.42, 0.125, 0.125]], "relaxed_in": "r²SCAN", "starting_structure": "a calculated one from the Alexandria database"}, "values": {"mean_charges_e": {"La": 2.17, "Pd": 1.5, "O": -1.05}, "charges_of_unlike_sites_e": {"O1": -1.35, "O2": -1.0}, "mean_basin_volumes_Å3": {"La": 17.4, "Pd": 11.7, "O": 12.4}}, "ground_state": {"method": "r²SCAN", "program": "our DFT code", "energy_above_hull_meV_per_atom": 0, "magnetic_order": "none"}, "notes_on_the_results": {"notes": ["The remaining notes are on the crystal's structure and ground state.", "In our tests on compounds of Rh, Ir, Pd, Pt or Au with oxygen or a halogen, so narrow a gap in r²SCAN was typically 45 to 65% narrower than HSE06's, which may itself be too wide."]}, "run_times": {"this_property": ["Our DFT code, r²SCAN single point with Bader charges (22 atoms, 5×5×5 k-mesh): 21 s on 4 vCPUs (AMD EPYC)."]}}